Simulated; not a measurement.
{"reaction": "[B(C₂H₄NO₂)(OH)₂] + H₂O ⇌ [B(C₂H₄NO₂)(OH)₃]⁻ + H⁺", "what": "Loss of a proton from B(III) with 1 × glycinate, at a net charge of 0", "ligand": {"name": "glycinate", "as_a_neutral_molecule": "C₂H₅NO₂", "SMILES_without_its_movable_protons,_and_with_its_donors_numbered": "[NH2:1]CC([O-:2])=[O:3]"}, "about": "An equilibrium in water at 25 °C and infinite dilution, of the sort that decides what wet etches, cleans and polishes dissolve and keep in solution. A complex here has one central atom, and is given in its lowest form found, with whatever number of bound waters that has. Ions and ligands are crossed to fill series, so many of these species would really precipitate, polymerise or react further, or form too slowly to be seen, and none of that is considered.", "series": ["Loss of a proton from M(III) with 1 × glycinate, at a net charge of 0", "Loss of a proton from B(III) with 1 × L, at a net charge of 0", "Loss of a proton from B(III) with n × glycinate, at a net charge of 0", "Loss of a proton from B(III) with 1 × glycinate, at a net charge of q"], "method": {"solvent": "There are two models of the water, both inside a continuum. The fuller one gives each solute 12 explicit outer waters, beyond any that are bound to its centre. The other has no outer waters. The continuum has no hydrogen bonds, and hydrates small or highly charged ions too weakly, so without outer waters a reaction that neutralises charge is often too favourable by many powers of ten.", "structures": "The learned potential OrbMol-v2, with a cheap continuum and corrections from DFT, searched the number of bound waters, the donors, the protons' places, the shape and the conformation. The lowest forms were then relaxed in B3LYP-D4 by PySCF, in C-PCM water with SMD's radii, with def2-SVP on H to F, def2-TZVP on heavier atoms (less the main groups' f functions), and diffuse functions on N, chalcogens and halogens. They were ranked by their free energy in ωB97M-V, the main method, less 8 kJ/mol for each bound water, which is our estimate of its gain from outer waters. The lowest was given outer waters, as were any close second and any likely form with one or two more bound waters, which may last only among outer ones. The lowest of those was then taken, by that method and the potential's vibrations, or by DFT's own where those were in doubt. It's used in every method. The model with no outer waters uses the form from which that cluster was begun, which needn't be its own lowest. Except under its clusters, a species is described below as it is with no outer waters.", "outer_waters": "The learned potential searched about 250 arrangements of the outer waters on that form, and B3LYP-D4 relaxed the whole of the likeliest cluster in which the solute keeps its protons and ligands. Its vibrations are from one-sided differences of DFT's forces, less the potential's estimate of their anharmonic error. A solute X has the chemical potential of X(H₂O)₁₂, less that of (H₂O)₁₂ at a twelfth of the liquid's concentration. One minimum so stands for the liquid's many arrangements. Bound waters may come off as it relaxes, which leaves more than 12 outer ones, and those further ones are subtracted at water's own chemical potential. The solute's conformation isn't searched again among the waters, so it may keep an inner hydrogen bond that they would really open. A free ligand, or an ion with only water's ligands, usually has the mean of two or three independent searches. Any CCSD(T) value with outer waters is ωB97M-V's, plus what CCSD(T) changes in the reaction without them, in which each proton is for this counted as H₃O⁺ less H₂O. There is none if a species has another form among the waters.", "free_energies": "All methods share the terms for nuclear motion: a rigid rotor with B3LYP-D4's unscaled harmonic vibrations, from differences of its forces, with Grimme's free-rotor entropy for modes under about 100 cm⁻¹. Small imaginary wavenumbers, which waters' nearly free turns often give, count as real. The terms include the spin's multiplicity and the symmetry number, which for a complex and its clusters is that of its donors on the nearest ideal polyhedron, halved if it's chiral and its ligand isn't. A linear complex has the whole molecule's, if that is larger. Other forms, conformers and orbital degeneracy aren't counted. Solutes are at 1 mol/L, and water is the pure liquid.", "energies": "Final energies are single points by PySCF, in the def2-TZVPD basis with density fitting, in SMD's continuum of water at 25 °C, with SMD18's radii for Br and I and at least 2 Å for each metal. Elements past Kr have def2's scalar-relativistic core potentials, and there is no other relativity, no spin–orbit coupling and no counterpoise correction. The second continuum is C-PCM, with 1.2 times the van der Waals radii (1.32 Å for H, and at least 2.4 Å for metals) and no surface tensions. The values in a vacuum are on the same structures. There most ions with two or more negative charges don't bind their last electrons, which only the basis holds in. CCSD(T) is a composite estimate of its basis limit in a vacuum, with ωB97M-V's solvation energy added: Hartree–Fock in quadruple zeta, MP2's correlation extrapolated from triple and quadruple zeta (both by PySCF), and Psi4's DLPNO-CCSD(T) less its local MP2 in triple zeta, with its normal cut-offs, but for a tight one on pairs and looser ones on triples. The bases are jun-cc-pV(n+d)Z for H, B to F and Al to Cl, cc-pwCVnZ for the d block, and aug-cc-pwCVnZ less its highest diffuse shell for the heavier p block, with core potentials from Cu on. The d block's outer cores and the heavier p block's d shells are correlated, and other cores are frozen. On 14 small reactions of ours, the local approximation was 0.014 eV (0.6% of their mean size) from canonical CCSD(T) on average, and at most 0.04 eV (3%), and bound every complex a little too weakly.", "water": "With outer waters, a water molecule's chemical potential is the step from (H₂O)₁₂ to (H₂O)₁₃, by the means of about 16 searches of each. Without them, it's that of one molecule in the continuum, at 55.34 mol/L.", "protons": "With outer waters, the proton's chemical potential is calculated, as the step from (H₂O)₁₂ to H⁺(H₂O)₁₂. Without them it isn't calculated: its hydration free energy is −1112.5 kJ/mol, which Tissandier and colleagues derived from measurements (as given by Kelly, Cramer and Truhlar, J. Phys. Chem. B 111, 408).", "properties": "Charges, spins and Wiberg's bond orders are of ωB97M-V's orbitals in SMD, in intrinsic atomic orbitals that are built on the free atoms' Hartree–Fock orbitals. The frontier levels are that calculation's too, where the lowest empty one is often a diffuse state, and the dipole is about the centre of mass.", "tests": "Of 464 species that were searched again with twice the starts, 13 came out over 14 kJ/mol lower with outer waters, which is 2.5 powers of ten in a constant, and 13 as much higher. The largest fall was 25 kJ/mol. Of 925 searches of outer waters on ions that had several, 1 ended over 25 kJ/mol above their middle one, or the lower of two. Such a stray is left out, but wouldn't be noticed in a complex with a ligand, which nearly always has only one. In 189 reactions with no outer waters, ωB97M-V/def2-QZVPPD was 2.9 kJ/mol from the main method on average (4.2% of their free energies' mean size). In 189 reactions with no outer waters, ωB97M-V by Psi4 was 0.9 kJ/mol from the main method on average (1.3% of their free energies' mean size).", "runs": "The runs below include those on rival forms, whose warnings needn't apply to the forms that are used."}, "results": [{"model": "with 12 outer waters", "equation": "[B(C₂H₄NO₂)(OH)₂] + H₂O ⇌ [B(C₂H₄NO₂)(OH)₃]⁻ + H⁺", "known_error": "Against 183 pKa values of complexes and oxoacids that were measured, or follow from measured constants, ωB97M-V's values with 12 outer waters were 1.6 powers of ten off on average (26% of their mean size), with a mean error of −0.3. The other methods' average misses were: PBE0-D3(BJ) 2.2, r²SCAN-D4 2.6, CCSD(T) 2.1 (on 81). Between like-charged cases that differ only in the ion or the ligand, the 1548 changes were off by 55% of their measured mean size, and 90% of the 1221 of a power of ten or more had the right sign. Within one oxidation state, the 563 changes were off by 80% of their measured mean size, and 85% of the 362 of a power of ten or more had the right sign. The check of ωB97M-V, whose marks were 2 powers of ten, 50% and 85%, was missed. For the 50 with this case's charges, the mean error was −1.0, with a standard deviation of 2.2. Too few have this ion or this ligand to give an error for those.", "scatter": "Independent searches of one solute's outer waters scatter by about 6 kJ/mol, which here is a standard deviation of about 1.4 in the value.", "pKa": {"ωB97M-V": 7.2, "PBE0-D3(BJ)": 6.9, "r²SCAN-D4": 5.4, "CCSD(T)": 8.0}, "agreement": "The 4 methods agree in sign, and span 2.6, or 36% of ωB97M-V's value. They share the structures and the model of the water, whose errors aren't in that spread."}, {"model": "with no outer waters", "equation": "[B(C₂H₄NO₂)(OH)₂] + H₂O ⇌ [B(C₂H₄NO₂)(OH)₃]⁻ + H⁺", "known_error": "Against 184 pKa values of complexes and oxoacids that were measured, or follow from measured constants, ωB97M-V's values with no outer waters were 3.7 powers of ten off on average (61% of their mean size), with a mean error of −1.6. The other methods' average misses were: PBE0-D3(BJ) 3.7, r²SCAN-D4 3.6, LC-ωPBE-D3(BJ) 3.8, CCSD(T) 4.3 (on 98). Between like-charged cases that differ only in the ion or the ligand, the 1583 changes were off by 91% of their measured mean size, and 87% of the 1256 of a power of ten or more had the right sign. Within one oxidation state, the 564 changes were off by 118% of their measured mean size, and 85% of the 363 of a power of ten or more had the right sign. The check of ωB97M-V, whose marks were 2 powers of ten, 50% and 85%, was missed. For the 51 with this case's charges, the mean error was −1.4, with a standard deviation of 3.9. Too few have this ion or this ligand to give an error for those.", "pKa": {"ωB97M-V": 10.8, "PBE0-D3(BJ)": 13.2, "r²SCAN-D4": 11.4, "LC-ωPBE-D3(BJ)": 14.2, "CCSD(T)": 13.3}, "agreement": "The 5 methods agree in sign, and span 3.4, or 31% of ωB97M-V's value. They share the structures and the model of the water, whose errors aren't in that spread.", "in_another_continuum": {"ωB97M-V in C-PCM": 12.9}}], "free_energy's_parts_kJ_per_mol": {"ωB97M-V energy in a vacuum": 1378.1, "ωB97M-V SMD solvation": -190.0, "the protons' cited hydration": -1112.5, "B3LYP-D4 nuclear motion, with spin and symmetry": -13.9, "total with no outer waters": 61.7, "ωB97M-V change to the model with outer waters": -20.6, "total with 12 outer waters": 41.1}, "second_search": {"about": "The species were searched again, with twice the starts and other random numbers, and their outer waters once more. The record's other values are the first search's.", "equation": "[B(C₂H₄NO₂)(OH)₂] + H₂O ⇌ [B(C₂H₄NO₂)(OH)₃]⁻ + H⁺", "ωB97M-V's pKa": {"with 12 outer waters": 8.2, "with no outer waters": 10.8}, "ωB97M-V_free_energy_above_the_first_search's_form_with_no_outer_waters_kJ_per_mol": {"[B(C₂H₄NO₂)(OH)₂]": 0.4, "[B(C₂H₄NO₂)(OH)₃]⁻": 0.3}}, "species": [{"species": "[B(C₂H₄NO₂)(OH)₂]", "spin": "singlet", "coordination_number": 4, "shape": "tetrahedral", "bonds_to_the_centre": [{"donor": "carboxyl O of C₂H₄NO₂", "B3LYP-D4_lengths_Å": [1.524], "ωB97M-V_bond_orders": [0.65]}, {"donor": "amine N of C₂H₄NO₂", "B3LYP-D4_lengths_Å": [1.637], "ωB97M-V_bond_orders": [0.58]}, {"donor": "OH", "B3LYP-D4_lengths_Å": [1.423, 1.428], "ωB97M-V_bond_orders": [0.89, 0.88]}], "ωB97M-V_charges_e": {"B": 0.91, "C₂H₄NO₂": -0.12, "OH, on average": -0.4}, "most_positive_proton": {"on": "O", "ωB97M-V_charge_e": 0.404, "B3LYP-D4_bond_length_Å": 0.967}, "ωB97M-V_levels_eV": {"highest filled": -10.621, "lowest empty": 0.705}, "ωB97M-V_dipole_D": 9.89, "ωB97M-V_SMD_solvation_energy_kJ_per_mol": -114.6, "CCSD_T1_diagnostic": 0.0135, "B3LYP-D4_zero_point_energy_kJ_per_mol": 274.9, "symmetry_number": 1, "searched": {"relaxations by the learned potential": 176, "constitutions ranked by DFT": 12, "forms that DFT began to relax": 9}, "other_forms": [{"form": "[B(C₂H₅NO₂)(OH)₃]", "spin": "singlet", "shape": "tetrahedral", "donors": {"carboxyl O of C₂H₅NO₂": 1, "OH": 3}, "the_ligands'_movable_protons_are_on": {"amine N": 1}, "free_energy_above_it_with_no_outer_waters_kJ_per_mol": {"ωB97M-V": 24.0, "PBE0-D3(BJ)": 28.4, "r²SCAN-D4": 18.4, "LC-ωPBE-D3(BJ)": 30.2}}], "B3LYP-D4_harmonic_wavenumbers_cm⁻¹": "74 119 227 259 290 364 373 450 516 546 586 624 692 780 836 924 957 965 1034 1053 1127 1130 1188 1198 1314 1321 1361 1420 1572 1749 3102 3171 3467 3528 3820 3826", "B3LYP-D4_atoms_Å": "B 0.000 0.000 0.000; N 0.939 -0.833 -1.050; C 0.176 -0.925 -2.315; C -1.262 -0.620 -1.928; O -1.345 -0.184 -0.693; O -2.219 -0.753 -2.675; H 1.850 -0.382 -1.182; H 1.123 -1.768 -0.670; H 0.261 -1.912 -2.786; H 0.522 -0.160 -3.024; O -0.093 -0.625 1.274; O 0.469 1.347 -0.048; H 0.592 -0.308 1.880; H 0.015 1.909 0.597", "its_clusters_with_outer_waters": [{"hydrogen_bonds_given_to_the_outer_waters": 3, "hydrogen_bonds_taken_from_them": 5, "ωB97M-V_charge_on_them_e": -0.09, "B3LYP-D4_bonds_to_the_centre_Å": {"carboxyl O of C₂H₄NO₂": [1.521], "amine N of C₂H₄NO₂": [1.616], "OH": [1.431, 1.44]}, "ωB97M-V_chemical_potential_less_that_with_no_outer_waters_kJ_per_mol": 7.9}], "the_first_cluster's_B3LYP-D4_atoms_Å": "B 0.000 0.000 0.000; N 1.079 -0.385 -1.140; C 0.369 -0.328 -2.435; C -1.103 -0.332 -2.076; O -1.285 -0.205 -0.788; O -2.015 -0.425 -2.889; H 1.927 0.219 -1.148; H 1.393 -1.353 -0.960; H 0.618 -1.176 -3.087; H 0.603 0.607 -2.963; O -0.022 -0.952 1.080; O 0.180 1.369 0.376; H 0.578 -0.693 1.794; H -0.420 1.630 1.126; O -1.438 2.026 2.446; H -1.793 1.121 2.607; H -2.215 2.505 2.080; O -0.502 3.069 -1.672; H -0.029 3.903 -1.534; H -0.215 2.484 -0.928; O -4.525 0.394 0.793; H -5.422 0.086 0.995; H -4.477 0.456 -0.201; O 3.416 -4.225 1.080; H 4.074 -3.547 1.301; H 3.201 -4.640 1.931; O -3.774 2.985 1.268; H -4.429 3.528 1.732; H -4.172 2.081 1.189; O -4.321 0.821 -1.867; H -3.583 0.292 -2.241; H -3.947 1.732 -1.796; O -2.473 -0.581 2.448; H -3.173 -0.342 1.801; H -1.695 -0.843 1.912; O 1.153 -3.197 -0.212; H 1.938 -3.536 0.272; H 0.677 -2.635 0.432; O -4.198 5.626 -2.589; H -3.888 6.367 -2.048; H -3.829 4.823 -2.147; O -3.224 3.333 -1.423; H -2.241 3.259 -1.510; H -3.402 3.316 -0.454; O 3.435 1.271 -1.349; H 3.270 1.799 -0.530; H 4.240 0.763 -1.167; O 2.547 2.636 0.848; H 2.910 2.347 1.698; H 1.687 2.156 0.757"}, {"species": "[B(C₂H₄NO₂)(OH)₃]⁻", "spin": "singlet", "coordination_number": 4, "shape": "tetrahedral", "bonds_to_the_centre": [{"donor": "amine N of C₂H₄NO₂", "B3LYP-D4_lengths_Å": [1.688], "ωB97M-V_bond_orders": [0.53]}, {"donor": "OH", "B3LYP-D4_lengths_Å": [1.438, 1.449, 1.454], "ωB97M-V_bond_orders": [0.86, 0.82, 0.82]}], "ωB97M-V_charges_e": {"B": 0.89, "C₂H₄NO₂": -0.56, "OH, on average": -0.44}, "most_positive_proton": {"on": "O", "ωB97M-V_charge_e": 0.393, "B3LYP-D4_bond_length_Å": 0.967}, "ωB97M-V_levels_eV": {"highest filled": -9.83, "lowest empty": 0.81}, "ωB97M-V_dipole_D": 11.83, "ωB97M-V_SMD_solvation_energy_kJ_per_mol": -335.4, "CCSD_T1_diagnostic": 0.0143, "B3LYP-D4_zero_point_energy_kJ_per_mol": 309.5, "symmetry_number": 3, "searched": {"relaxations by the learned potential": 176, "constitutions ranked by DFT": 7, "forms that DFT began to relax": 9}, "B3LYP-D4_harmonic_wavenumbers_cm⁻¹": "28 51 171 209 224 264 281 310 360 427 445 491 545 597 626 635 658 783 814 905 947 949 983 1072 1095 1157 1211 1224 1259 1344 1370 1408 1456 1569 1593 3081 3142 3452 3467 3512 3817 3821", "B3LYP-D4_atoms_Å": "B 0.000 0.000 0.000; N 0.738 0.646 -1.374; C -0.078 1.318 -2.413; C -0.940 0.384 -3.272; O -1.599 0.945 -4.183; O -0.931 -0.856 -3.028; H 1.308 -0.087 -1.811; H 1.414 1.330 -1.019; H 0.584 1.878 -3.090; H -0.737 2.045 -1.918; O -0.559 -1.273 -0.368; O 1.057 -0.111 0.993; O -1.009 0.948 0.429; H -0.789 -1.272 -1.323; H 1.629 -0.869 0.809; H -0.617 1.745 0.811", "its_clusters_with_outer_waters": [{"hydrogen_bonds_given_to_the_outer_waters": 4, "hydrogen_bonds_taken_from_them": 7, "ωB97M-V_charge_on_them_e": -0.33, "B3LYP-D4_bonds_to_the_centre_Å": {"amine N of C₂H₄NO₂": [1.636], "OH": [1.45, 1.454, 1.471]}, "ωB97M-V_chemical_potential_less_that_with_no_outer_waters_kJ_per_mol": -10.8}], "the_first_cluster's_B3LYP-D4_atoms_Å": "B 0.000 0.000 0.000; N 0.912 1.039 -0.874; C 0.267 1.998 -1.798; C -0.198 1.423 -3.134; O -0.500 2.267 -4.022; O -0.268 0.173 -3.290; H 1.649 0.502 -1.372; H 1.424 1.615 -0.183; H 0.967 2.818 -2.012; H -0.607 2.440 -1.297; O -0.590 -0.981 -0.890; O 0.915 -0.618 0.972; O -1.034 0.752 0.691; H -0.528 -0.689 -1.828; H 1.544 -1.240 0.554; H -0.684 1.342 1.388; O 2.106 3.021 0.944; H 1.412 2.903 1.636; H 2.932 2.765 1.379; O -0.155 -3.567 -0.288; H -0.371 -3.523 0.664; H -0.361 -2.640 -0.590; O 2.435 -2.683 -0.263; H 3.050 -3.234 0.243; H 1.572 -3.169 -0.280; O 0.130 -1.724 4.911; H -0.643 -1.366 5.373; H -0.220 -2.058 4.045; O 1.805 -1.110 -4.540; H 1.558 -2.034 -4.698; H 0.987 -0.684 -4.192; O 3.049 -0.634 -2.066; H 2.678 -0.878 -2.943; H 2.872 -1.406 -1.488; O -2.863 -0.938 1.760; H -3.274 -0.499 2.519; H -2.235 -0.266 1.379; O 1.536 0.252 3.490; H 1.071 -0.392 4.071; H 1.375 -0.085 2.574; O -0.625 -2.463 2.386; H -0.027 -1.824 1.927; H -1.511 -2.052 2.246; O 0.105 2.384 2.724; H 0.584 1.650 3.195; H -0.305 2.935 3.406; O -0.374 4.968 -3.612; H -0.418 3.990 -3.755; H -0.758 5.352 -4.414; O -1.270 1.273 -6.452; H -0.999 1.631 -5.569; H -1.532 2.053 -6.963"}], "run_times": ["a search by a learned potential (OrbMol-v2, with a cheap continuum), with single points and forces by B3LYP-D4 in C-PCM water in PySCF, 2 runs (16 to 17 atoms): 292 to 299 s each on 8 vCPUs (AMD EPYC).", "relaxation of the likeliest forms by B3LYP-D4 in C-PCM water, in PySCF, 4 runs (16 to 17 atoms): 280 to 458 s each on 8 vCPUs (AMD EPYC, Intel Xeon).", "a search by a learned potential (OrbMol-v2, with a cheap continuum), with single points by B3LYP-D4 in C-PCM water in PySCF (3 atoms): 18 s on 8 vCPUs (AMD EPYC).", "relaxation of the likeliest forms by B3LYP-D4 in C-PCM water, in PySCF (3 atoms): 17 s on 4 vCPUs (AMD EPYC).", "vibrations by B3LYP-D4 in C-PCM water, in PySCF, 3 runs (3 to 14 atoms): 5 to 337 s each on 4 vCPUs (AMD EPYC, Intel Xeon).", "def2-TZVPD single points in PySCF, in four functionals in SMD water, and in ωB97M-V also in C-PCM and a vacuum, 15 runs (3 to 17 atoms): 11 to 332 s each on 4 vCPUs (AMD EPYC, Intel Xeon).", "vibrations by B3LYP-D4 in C-PCM water, in PySCF, 3 runs (16 to 17 atoms): 149 to 239 s each on 16 vCPUs (AMD EPYC, Intel Xeon).", "a search of outer waters by a learned potential (OrbMol-v2, with a cheap continuum), 4 runs (50 to 52 atoms): 661 to 1,099 s each on 32 vCPUs (AMD EPYC, Intel Xeon).", "relaxation with outer waters by B3LYP-D4 in C-PCM water, in PySCF, 4 runs (50 to 52 atoms): 420 to 1,005 s each on 16 vCPUs (AMD EPYC).", "vibrations with outer waters by B3LYP-D4 in C-PCM water, in PySCF, 8 runs (50 to 52 atoms): 1,243 to 2,224 s each on 32 vCPUs (AMD EPYC, Intel Xeon).", "def2-TZVPD single points in PySCF, in three functionals in SMD water, 4 runs (50 to 52 atoms): 992 to 1,169 s each on 16 vCPUs (AMD EPYC, Intel Xeon).", "a search by a learned potential (OrbMol-v2, with a cheap continuum), with single points and forces by B3LYP-D4 in C-PCM water in PySCF, 2 runs (17 to 19 atoms): 235 to 318 s each on 16 vCPUs (AMD EPYC)."]}